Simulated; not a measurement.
{"formula": "K6O(AsO4)Cl", "space_group": "F-43m", "property": "relaxed structure and formation energy", "method": {"name": "r²SCAN", "program": "dft", "known_error": "On oxides and halides in our tests, it missed measured formation enthalpies by 0.07 eV per atom and volumes by 1% on average. Its competing phases and elements may have used any of our builds. Put on one zero, their energies agreed within 0.13 meV per atom in nine of ten, but about one magnetic run in fifty ended in another state."}, "notes": ["A learned potential took the relaxation's first steps, and DFT finished it. No distortion of lower symmetry was looked for, except any that an order of spins or orbitals brings, so the crystal may be unstable against one.", "The hull is built from a list of measured and predicted phases of these elements, in the same method. Most of those were relaxed by a learned potential and then loosely by DFT, which in a few left the potential's cell as it was.", "A label such as O1 counts that element's sites, in the structure's order.", "The formation energy is relative to bcc K, black As (not its usual form), O₂ molecules and Cl₂ molecules.", "Our list of phases has no other structure of this formula, so none was compared.", "The gap in r²SCAN is typically 20 to 30% too narrow, by our tests."], "structure": {"cell": {"a": 10.681}, "sites": [["K", "24f", 0.2375, 0, 0], ["As", "4c", 0.25, 0.25, 0.25], ["O", "4a", 0, 0, 0], ["O", "16e", 0.3419, 0.3419, 0.3419], ["Cl", "4d", 0.75, 0.75, 0.75]], "relaxed_in": "r²SCAN", "before_relaxation": {"source": "a calculated one, made by putting other elements into a structure from the Materials Project or the Crystallography Open Database and relaxing it with the learned potential PET-OMat", "space_group": "F-43m", "cell": {"a": 10.838}, "sites": [["K", "24f", 0.237, 0, 0], ["As", "4c", 0.25, 0.25, 0.25], ["O", "4a", 0, 0, 0], ["O", "16e", 0.3425, 0.3425, 0.3425], ["Cl", "4d", 0.75, 0.75, 0.75]]}}, "values": {"formation_energy_eV_per_atom": -1.724, "energy_above_hull_meV_per_atom": 46, "cohesive_energy_eV_per_atom": 3.53, "band_gap_eV": 2.14, "gap_is_direct": false, "least_direct_gap_eV": 2.17, "density_g_per_cm3": 2.32, "volume_Å3_per_atom": 23.43, "magnetic_order": "none", "dimensions_of_bonding": 3, "is_polar": false, "nearest_neighbours_Å": {"As–O": 1.7, "K–O": 2.54, "K–Cl": 3.78}, "neighbours": {"K": "3 O (1 at 2.54 and 2 at 2.64 Å), 4 K at 3.59 Å and 2 Cl at 3.78 Å [distorted KO₃Cl₂ trigonal bipyramid]", "As": "4 O at 1.70 Å [AsO₄ tetrahedron]", "O1": "6 K at 2.54 Å", "O2": "1 As at 1.70 Å and 3 K at 2.64 Å", "Cl": "12 K at 3.78 Å"}, "shortest_distances_of_other_pairs_Å": {"K–As": 3.78}, "lowest_mixture_of_other_formulas": [{"formula": "K3AsO4", "space_group": "Pnma", "share_of_atoms": 0.615, "formation_energy_eV_per_atom": -1.88, "structure_is_by_analogy": true}, {"formula": "K2O", "space_group": "Fm-3m", "share_of_atoms": 0.231, "formation_energy_eV_per_atom": -1.167, "structure_is_from": "the Materials Project"}, {"formula": "KCl", "space_group": "Fm-3m", "share_of_atoms": 0.154, "formation_energy_eV_per_atom": -2.238, "structure_is_from": "the Materials Project"}], "energy_above_that_mixture_meV_per_atom": 46}, "notes_on_the_results": {"notes": ["No moments survive from a start with parallel spins.", "The band gap is indirect, from L to Γ. The least direct gap lies at Γ."]}, "run_times": {"relaxation_and_ground_state": ["The learned potential PET-MAD, first guess at the structure, which DFT may not use (13 atoms): 11 s on 4 vCPUs (AMD EPYC).", "r²SCAN single point (13 atoms, 3×3×3 k-mesh, spin-polarised): 14 s on 4 vCPUs (Intel Xeon).", "r²SCAN relaxation, 2 runs (13 atoms): 12 s (5×5×5 k-mesh, 2 steps) and 15 s (3×3×3 k-mesh, 5 steps) on 4 vCPUs (Intel Xeon).", "r²SCAN single point with band energies, 2 runs (13 atoms, 3×3×3 k-mesh): 11 s (bands at 6 k-points) and 12 s (bands at 21 k-points) on 4 vCPUs (Intel Xeon).", "Together these used 5.0 vCPU-minutes."]}}